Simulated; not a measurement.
{"formula": "ZrCo2RuB", "space_group": "P4/mmm", "property": "Mössbauer parameters", "of": {"nucleus": "99Ru"}, "method": {"name": "r²SCAN", "program": "dft", "known_error": "In our tests its isomer shifts missed 11 measured ones by 0.06 mm/s on average, of a range of 1.9."}, "notes": ["The parameters are for atoms at rest. Velocities are for the γ ray of 89.4 keV. The coupling is eQVzz, for the excited level's tabulated quadrupole moment Q of +231 mb (Stone, IAEA, INDC(NDS)-0833, 2021).", "The hyperfine field rests on the calculated magnetic order, leaves out its orbital and dipolar parts, which can be as large, and isn't given as a value. In our tests on two oxides, with parallel spins, it was 0.9 and 2.9 times the measured one.", "The isomer shift is against Ru metal, from the density at the nucleus by a straight line that is fitted to the measured shifts of 11 sites. Four of those are complex ions, which we calculated in salts of our own choice. We haven't compared this nucleus's calculated couplings with measured ones.", "The gradients are those of the magnetic state, whose order, uneven filling of the orbitals or slight distortion can give a site a gradient or an asymmetry that the structure's symmetry forbids.", "The remaining notes are on the crystal's structure and ground state.", "r²SCAN puts the magnetic metals Cr, Fe and Co too low in energy beside many of their compounds, so one that has been made can seem unstable, most of all where that element is among its competing phases.", "r²SCAN can give a metal moments that are too large, or that the real one lacks, and can choose the wrong order."], "structure": {"cell": {"a": 3.9, "c": 4.066}, "sites": [["Zr", "1a", 0, 0, 0], ["Co", "2e", 0, 0.5, 0.5], ["Ru", "1c", 0.5, 0.5, 0], ["B", "1d", 0.5, 0.5, 0.5]], "relaxed_in": "r²SCAN", "starting_structure": "a calculated one from the Alexandria database"}, "values": {"sites": {"Ru": {"isomer_shift_mm_per_s": -0.12, "quadrupole_coupling_mm_per_s": -0.7, "Vzz_1e21_V_per_m2": -8.97, "asymmetry": 0, "Vzz_axis": "along c (towards a neighbouring B)", "contact_hyperfine_field_T": null}}}, "ground_state": {"method": "r²SCAN", "program": "dft", "energy_above_hull_meV_per_atom": 116, "magnetic_order": "antiferromagnetic"}, "notes_on_the_results": {"notes": ["At Ru the calculation gives a contact hyperfine field of zero.", "By Löwdin's projections, Ru's d orbitals hold 7.41 electrons, and dxy + dx²−y² − (dxz + dyz)/2 − dz² is +0.29, with z along the axis of Vzz. These counts move charge from anions to cations, so they compare only between sites with like neighbours, and to about 0.03 electron. A positive imbalance makes Vzz more positive, but uneven p orbitals, which aren't counted, often outweigh it."]}, "run_times": {"this_property": ["r²SCAN single point with electric field gradients, 2 runs (10 atoms, spin-polarised): 29 s (1,536 k-points) and 46 s (3,150 k-points) on 16 vCPUs (AMD EPYC).", "r²SCAN single point (10 atoms, 726 k-points, spin-polarised): 62 s on 4 vCPUs (AMD EPYC).", "Together these used 24 vCPU-minutes."]}}